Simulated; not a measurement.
{"step": "Al(CH3)2F* → Al(CH3)F* + CH3*", "face": "Pt(111)", "about": "Part of a network of reactions for the thermal atomic layer deposition of Pt on itself. The slab was cut from the crystal at rev-vdW-DF2's lattice (a = 3.954 Å), and is 6.8 Å thick, with its lowest 50% of atoms held. In rev-vdW-DF2's tests of this slab with Cl, CO and an adatom, a finer k-mesh than the energies' moved an energy of adsorption by up to 0.02 eV (1.5%), a wider cell (where the site was the same) by 0.03 eV (1.7%), and more held layers by 0.04 eV (2.7%), where the percentages are of those energies' mean size.", "method": "Plane-wave PAW DFT in our DFT code. rev-vdW-DF2 made the structures and vibrations, from starts that learned potentials proposed, and r²SCAN+rVV10, optB88-vdW and RPBE are single points on those structures. optB88-vdW is close kin to rev-vdW-DF2, so their agreement shows little, and RPBE has no dispersion, so it binds large fragments too weakly. A star marks what is adsorbed. Each fragment is alone in its cell on a clean face, where a film that grows is crowded and rough. Energies are electronic, with no zero-point energy unless they say so. The slab is Pt76, with its lowest 38 atoms held, in a cell of 1.29 nm² by 25 Å, with a dipole correction. Its k-mesh is 2×2 shifted for structures and 3×3 shifted for energies, which are extrapolated from a Gaussian smearing of 0.2 eV. Each energy had a search for lower electronic states. rev-vdW-DF2's also tested for a magnet, and the other methods have spin only where it found one. Wavenumbers are with the slab held still, so by the reduced mass the stretch of a bond to one of its atoms is too low, by up to about half where that atom is much the lighter. Reactants and products are each at their lowest found, and apart, from runs that aren't among those timed here. Free molecules and solids were relaxed in rev-vdW-DF2 too, in cells and meshes of their own, and each method has one cutoff for them and the slab. Atoms count as bonded within 1.22 times the sum of their covalent radii plus 0.1 Å, and hollows of different stacking aren't told apart.", "search": "The learned potential PET-MAD began 18 scans and 40 guesses with the bonds half made, and refined the lowest, which it also tried at 24 other places. Another learned potential climbed from 32 copies of the lowest tops. DFT tried 1 of the lowest paths, and a lower one may exist. Moves between sites and conformers are taken to be faster than the step. One calculator jumped between all these structures, which is the likely cause of any warning on its trajectory's energy.", "known_errors": ["Against 15 barriers of small molecules on Ru, Rh, Ir and NiAl, derived from measurements (three are those of functionals that match molecular beams, one of them RPBE), the mean absolute error was 0.41 eV (46% of the mean size) in rev-vdW-DF2, 0.50 (55%) in r²SCAN+rVV10, 0.35 (39%) in optB88-vdW and 0.16 (18%) in RPBE. On average rev-vdW-DF2 put the 7 from the gas 0.56 eV (77%) too low, the 5 splittings on the surface 0.29 eV (31%) too low and the 3 recombinations 0.28 eV (22%) too high. In rev-vdW-DF2, 29 differences between them of over 0.2 eV (0.87 on average) were 58% off, and 86% had the right sign. So rev-vdW-DF2 missed our pass mark (0.2 eV and 25%, with differences under 50% off and 85% right in sign). RPBE met it. Trends between faces are barely tested. No measured case had a halogen, a precursor or a large ligand, or was on Mo or a silicide.", "In all 26 whole reactions that were checked against tabulated enthalpies (of metal halides, carbonyls and RuO₄), all four methods put the way from the gaseous precursor to the film too far uphill, by a mean 1.6 to 1.9 eV a molecule (47% to 57% of the mean size). Their spread doesn't show this error, and how it's shared among the steps is unknown.", "A random 162 steps were searched again on PET-MAD alone, about three times as hard and from another seed. In rev-vdW-DF2 its top was over 0.1 eV lower (about 14% of a typical barrier) in 24, and that much higher in 11. Only 10 of the lower ones were converged saddles that lead to the products, and those were at most 0.5 eV lower.", "As a test of the program alone, VASP made r²SCAN+rVV10 single points on the same structures for 1099 steps of smaller fragments without spin. Its barriers differed from our DFT code's by a mean 0.004 eV (0.6% of their mean size), and by at most 0.03."], "outcome": "The top is a saddle that was converged on DFT's forces, with a negative curvature along its mode. DFT relaxations from its two sides gave the structures before and after it. Those could stop at 0.05 eV/Å, so either may be a shelf and no true minimum.", "top_above_the_reactants_eV": {"rev-vdW-DF2": 0.07, "r²SCAN+rVV10": 0.09, "optB88-vdW": 0.05, "RPBE": 0.05, "range": "0.04 eV, of values near zero (0.04 eV without RPBE)"}, "top_above_the_free_molecule_eV": {"rev-vdW-DF2": -2.3, "r²SCAN+rVV10": -2.83, "optB88-vdW": -2.25, "RPBE": -1.04, "range": "1.79 eV, 85% of their mean size (0.58 eV without RPBE)", "signs": "agree"}, "reaction_energy_eV": {"rev-vdW-DF2": -0.47, "r²SCAN+rVV10": -0.43, "optB88-vdW": -0.5, "RPBE": -0.56, "range": "0.13 eV, 27% of their mean size (0.07 eV without RPBE)", "signs": "agree"}, "rates": {"about": "By transition-state theory, at kT/h over the highest in free energy of the top and the two sides, with no tunnelling, diffusion or count of equivalent paths. Where two fragments meet, a constant is per site, and is to be multiplied by both coverages. The adsorbate's atoms vibrate harmonically on a rigid slab, with imaginary modes and those under 50 cm⁻¹ raised to that, which understates the entropy of what is loosely bound.", "°C": [200, 300, 400], "forward": {"rev-vdW-DF2_zero_point_change_to_the_top_eV": -0.01, "rev-vdW-DF2_prefactor_over_the_top_at_300_°C_per_s": "3.6e+12", "log10_rate_constant_per_s": {"rev-vdW-DF2": [11.9, 12.0, 12.1], "r²SCAN+rVV10": [11.6, 11.8, 11.9], "optB88-vdW": [12.1, 12.2, 12.2], "RPBE": [12.1, 12.2, 12.2], "range": [0.5, 0.4, 0.3], "range_without_RPBE": [0.5, 0.4, 0.3]}}, "backward": {"rev-vdW-DF2_zero_point_change_to_the_top_eV": 0.0, "rev-vdW-DF2_prefactor_over_the_top_at_300_°C_per_s": "8.0e+11", "log10_rate_constant_per_s": {"rev-vdW-DF2": [6.2, 7.2, 7.9], "r²SCAN+rVV10": [6.4, 7.3, 8.0], "optB88-vdW": [6.1, 7.1, 7.8], "RPBE": [5.5, 6.6, 7.4], "range": [0.9, 0.7, 0.6], "range_without_RPBE": [0.3, 0.2, 0.2]}}, "from_the_gas": {"about": "Of an ideal gas that is trapped at every collision, and then either leaves or takes this step, on 15 sites a nm².", "collisions_per_site_and_s_at_10_Pa": [9300.0, 8400.0, 7800.0], "log10_chance_per_collision": {"rev-vdW-DF2": [0.0, 0.0, 0.0], "r²SCAN+rVV10": [0.0, 0.0, 0.0], "optB88-vdW": [0.0, 0.0, 0.0], "RPBE": [0.0, 0.0, 0.0], "range": [0.0, 0.0, 0.0], "range_without_RPBE": [0.0, 0.0, 0.0]}}}, "in_rev-vdW-DF2": {"apart": {"Al(CH3)2F*": "Al to 3 Pt; C to 1 Pt (×2)", "Al(CH3)F*": "Al to 3 Pt; C to 1 Pt", "CH3*": "C to 1 Pt"}, "along_the_path": {"before": {"eV_against_the_top_on_the_structures_mesh": -0.07, "parting_Al1–C2_Å": 2.54, "bonded": "Al to 3 Pt; C to 1 Pt (×2)"}, "top": {"eV_against_the_top_on_the_structures_mesh": 0.0, "parting_Al1–C2_Å": 2.93, "bonded": "Al to 4 Pt; C to 1 Pt (×2)"}, "after": {"eV_against_the_top_on_the_structures_mesh": -0.76, "parting_Al1–C2_Å": 4.57, "bonded": "Al to 3 Pt; C to 1 Pt (×2)"}}, "at_the_top": {"bonds_to_the_slab_Å": {"Al1–Pt(s)": [2.33, 2.42, 2.82, 3.05], "C2–Pt(s)": [2.09], "C6–Pt(s)": [2.14]}, "own_bonds_Å": {"Al1–C6": 2.5, "Al1–F10": 1.66}, "bader_charge_e": 1.24, "bader_charges_e": {"Al1": 2.23, "C2": -0.12, "C6": -0.2, "F10": -0.86}, "work_function_eV": {"clean": 5.95, "with_it": 5.64}, "d_band_centre_of_the_bonded_atoms_when_clean_eV": -2.18, "largest_move_of_a_slab_atom_Å": 0.35, "wavenumbers_cm-1": "88i 72 91 97 108 124 162 174 201 240 292 449 480 752 761 775 792 834 1192 1217 1375 1380 1409 1415 2906 2929 2969 3009 3023 3028", "structure_Å": "Al1 0.00 0.00 1.87; C2 1.88 -2.20 2.36; H3 2.37 -3.18 2.43; H4 0.93 -2.25 2.91; H5 2.54 -1.44 2.79; C6 1.86 1.61 2.32; H7 1.10 2.25 2.77; H8 2.06 0.73 2.95; H9 2.81 2.17 2.28; F10 -0.32 -0.08 3.50; Pt(s) -1.11 -0.73 -0.04; Pt(s) 1.57 -1.76 0.34; Pt(s) -1.29 2.09 0.07; Pt(s) 1.41 1.15 0.28"}}, "notes": ["Past the top further bonds part, to give AlF* + 2 CH3*, so the path doesn't end at the equation's products, and any backward rate follows only from detailed balance.", "No barrier was sought between the gas and its adsorbed state."], "notes_on_the_results": {"doubts": ["Al(CH3)F* is 0.49 eV higher in rev-vdW-DF2 in the lowest pose found with no bond past the usual limit."]}, "run_times": ["a search for a fragment's poses with the learned potential PET-MAD (86 atoms): 1,066 s on 16 vCPUs (Intel Xeon).", "a search for a step's saddles with the learned potential PET-MAD (86 atoms): 1,137 s on 16 vCPUs (AMD EPYC).", "rev-vdW-DF2 search for a saddle and its ends in our DFT code, with the learned potential PET-MAD choosing the steps (86 atoms): 847 s on 16 vCPUs (AMD EPYC).", "rev-vdW-DF2 relaxation of a slab in our DFT code (76 atoms): 85 s on 16 vCPUs (Intel Xeon).", "rev-vdW-DF2 single point on a slab in our DFT code, with a search for lower electronic states, 3 runs (76 to 86 atoms): 26 to 593 s each on 16 vCPUs (AMD EPYC, Intel Xeon).", "r²SCAN+rVV10 single point on a slab in our DFT code, with a search for lower electronic states, 2 runs (76 to 86 atoms): 201 to 338 s each on 16 vCPUs (AMD EPYC).", "optB88-vdW single point on a slab in our DFT code, with a search for lower electronic states, 2 runs (76 to 86 atoms): 78 to 106 s each on 16 vCPUs (AMD EPYC).", "RPBE single point on a slab in our DFT code, with a search for lower electronic states, 2 runs (76 to 86 atoms): 63 to 88 s each on 16 vCPUs (AMD EPYC, Intel Xeon).", "searches for saddles and their ends with a learned potential, and not DFT (86 atoms): 17 s on one shared H100.", "rev-vdW-DF2 force constants of an adsorbate by finite differences in our DFT code, 2 runs (86 atoms): 648 to 663 s each on 16 vCPUs (AMD EPYC)."]}